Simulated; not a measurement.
{"formula": "S2BrCl", "space_group": "P1", "property": "electric field gradients and quadrupole couplings", "method": {"name": "r²SCAN+rVV10", "program": "dft", "known_error": "In our tests on 74 crystals, 83 quadrupole couplings of various elements lay typically 10% from the measured ones, and within 25% four times in five, though small ones can be far off."}, "notes": ["The gradients are for atoms at rest. Vzz is the tensor's principal value of largest size. A coupling is the size of eQVzz/h, for the isotope's tabulated quadrupole moment Q (Stone, IAEA, INDC(NDS)-0833, 2021). A site's number counts its element's sites in the structure's order.", "The remaining notes are on the crystal's structure and ground state.", "In a crystal of molecules, the gap in r²SCAN+rVV10 was typically 35 to 45% narrower than by G₀W₀ in our tests."], "caution": "Some of these results are doubtful; see the notes after them.", "values": {"sites": {"S1": {"Vzz_1e21_V_per_m2": -26.3, "asymmetry": 0.82, "isotope": "33S", "quadrupole_coupling_size_MHz": 44.1, "highest_NQR_line_MHz": 24.4}, "S2": {"Vzz_1e21_V_per_m2": -27.2, "asymmetry": 0.77, "isotope": "33S", "quadrupole_coupling_size_MHz": 45.7, "highest_NQR_line_MHz": 25.0}, "S3": {"Vzz_1e21_V_per_m2": -25.5, "asymmetry": 0.71, "isotope": "33S", "quadrupole_coupling_size_MHz": 42.7, "highest_NQR_line_MHz": 23.1}, "S4": {"Vzz_1e21_V_per_m2": -26.3, "asymmetry": 0.65, "isotope": "33S", "quadrupole_coupling_size_MHz": 44.1, "highest_NQR_line_MHz": 23.6}, "Br1": {"Vzz_1e21_V_per_m2": 76.6, "asymmetry": 0.07, "isotope": "79Br", "quadrupole_coupling_size_MHz": 572, "highest_NQR_line_MHz": 286}, "Br2": {"Vzz_1e21_V_per_m2": 72.3, "asymmetry": 0.08, "isotope": "79Br", "quadrupole_coupling_size_MHz": 540, "highest_NQR_line_MHz": 270}, "Cl1": {"Vzz_1e21_V_per_m2": 35.5, "asymmetry": 0.09, "Vzz_axis": "towards a neighbouring S", "isotope": "35Cl", "quadrupole_coupling_size_MHz": 70.1, "highest_NQR_line_MHz": 35.1}, "Cl2": {"Vzz_1e21_V_per_m2": 33.8, "asymmetry": 0.1, "Vzz_axis": "towards a neighbouring S", "isotope": "35Cl", "quadrupole_coupling_size_MHz": 66.9, "highest_NQR_line_MHz": 33.5}}}, "structure": {"cell": {"a": 4.081, "b": 7.398, "c": 7.911, "alpha": 89.05, "beta": 83.23, "gamma": 89.24}, "sites": [["S", "1a", 0, 0, 0], ["S", "1a", 0.149, 0.5501, 0.6596], ["S", "1a", 0.4522, 0.6855, 0.5013], ["S", "1a", 0.6876, 0.1467, 0.1416], ["Br", "1a", 0.5544, 0.9564, 0.6102], ["Br", "1a", 0.9427, 0.3134, 0.3288], ["Cl", "1a", 0.0527, 0.7476, 0.1168], ["Cl", "1a", 0.4045, 0.3913, 0.8272]], "relaxed_in": "r²SCAN+rVV10", "starting_structure": "a calculated one from the Alexandria database"}, "ground_state": {"method": "r²SCAN+rVV10", "program": "dft", "energy_above_hull_meV_per_atom": 25, "magnetic_order": "none"}, "notes_on_the_results": {"notes": ["By Löwdin's projections, Cl1's p orbital along the axis of Vzz holds 1.30 electrons, and the two across it 1.95 each on average; Cl2's p orbital along the axis of Vzz holds 1.33 electrons, and the two across it 1.95 each on average. These counts move charge from anions to cations, so they compare only between sites with like neighbours, and to about 0.03 electron. In our tests such counts followed large changes of a gradient, but not always those of about 10%.", "Where the asymmetry is near 1, Vzz's sign and axis say little.", "The remaining notes are on the crystal's structure and ground state.", "The crystal's relaxation moved far from the starting structure."]}, "run_times": {"this_property": ["r²SCAN+rVV10 single point with electric field gradients (8 atoms, 180 k-points): 10 s on 16 vCPUs (Intel Xeon).", "r²SCAN+rVV10 single point (8 atoms, 180 k-points): 15 s on 16 vCPUs (Intel Xeon).", "Together these used 6.7 vCPU-minutes."]}}